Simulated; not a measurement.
{"formula": "Ag7Zn5", "space_group": "C2/m", "property": "Bader charges", "method": {"name": "r²SCAN, with Bader's analysis of the density", "program": "our DFT code", "known_error": "In our tests on over 100 crystals, our DFT code's and VASP's mean charges of an element differed by 0.01 e in the median, and by about 0.3 e at most, in perchlorates, where our DFT code's match a calculation with all the electrons."}, "notes": ["Sites are numbered by element in the order of the structure's list, and are given only where an element's atoms differ by 0.05 e or more.", "A Bader charge is not an oxidation state: in a salt it's usually smaller, and in an alloy it also counts how the atoms share the space.", "Our own script averages the atoms' charges, and gives any maximum of the density on a bond between two like atoms of a non-metal or metalloid to those atoms.", "Electrons between the atoms, as in an electride, count as an atom's unless the density has a maximum there."], "values": {"mean_charges_e": {"Ag": -0.16, "Zn": 0.22}, "charges_of_unlike_sites_e": {"Ag1": -0.17, "Ag2": -0.25, "Ag3": -0.14, "Ag4": -0.08, "Zn1": 0.3, "Zn2": 0.24, "Zn3": 0.16}, "mean_basin_volumes_Å3": {"Ag": 17.5, "Zn": 13.6}}, "structure": {"cell": {"a": 13.953, "b": 2.953, "c": 10.933, "beta": 122.2}, "sites": [["Ag", "2a", 0, 0, 0], ["Ag", "4i", 0.1035, 0, 0.747], ["Ag", "4i", 0.1755, 0, 0.5319], ["Ag", "4i", 0.4227, 0, 0.7346], ["Zn", "2d", 0, 0.5, 0.5], ["Zn", "4i", 0.221, 0, 0.2203], ["Zn", "4i", 0.3371, 0, 0.0134]], "relaxed_in": "r²SCAN", "starting_structure": "a calculated one from the Alexandria database"}, "ground_state": {"method": "r²SCAN", "program": "our DFT code", "energy_above_hull_meV_per_atom": 21, "magnetic_order": "none"}, "run_times": {"this_property": ["Our DFT code, r²SCAN single point with Bader charges (12 atoms, 500 k-points): 20 s on 16 vCPUs (AMD EPYC)."]}}